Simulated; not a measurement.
{"material": "Pnma CaZrO₃(100) on monolayer MoS₂", "what": "A dielectric film's permittivity, and the inverse capacitance of its ideal interface, calculated in r²SCAN+rVV10", "check_against_measurements": "The interface capacitance from this method failed its check against measurements, so it is only an ideal, abrupt interface's and shouldn't be taken for a real device's. On six measured capacitors it did worse than guessing, being about 60 m²/F too low for two of amorphous Al₂O₃, for which sapphire stood in, and from 7 too low to 9 too high for the others. The permittivities were far better than guessing, but also missed the bars that were set beforehand: the static one through a few crystals with soft modes, and the electronic one narrowly.", "cell": {"method": "Both lattices are from r²SCAN+rVV10 in VASP, and the channel is strained to fit the film. This is the pair's smallest fit, whose faces needn't be those that would grow. The learned potential PET-MAD, with D3's dispersion, relaxed 32 placings and chose the endings and how the two lie, on a thicker channel that was then cut to one layer. r²SCAN+rVV10 in our DFT code then relaxed the stack to 0.01 eV/Å, within any symmetry that it nearly had, and with the channel's furthest plane of atoms held where that potential left it. The DFT runs have no spin. It wasn't searched for unstable modes, and nothing tests whether the two would react.", "film": {"bulk_lattice_lengths_A": [5.766, 7.999, 5.572], "atoms": 180, "thickness_between_outer_atoms_A": 24.7, "plane_at_the_interface_before_relaxing": "4 O"}, "channel": {"bulk_lattice_lengths_A": [3.175, 3.175, 12.402], "atoms": 30, "thickness_between_outer_atoms_A": 3.2, "plane_at_the_interface_before_relaxing": "10 S", "strain_in_the_plane": "+1.3% and +0.8%"}, "shortest_distance_across": "2.86 Å, from the channel's S to the film's O"}, "warnings": ["The film meets the channel with a bare cut of its crystal, whose atoms lack neighbours. A real, passivated face may lie further off, and each Å of vacuum adds 11.3 m²/F."], "definitions": "The permittivity is along the film's normal. For a film of thickness t, 1/C per area is t/(ε ε₀) plus this one interface's inverse capacitance, and a capacitor's other interface adds its own. t counts from where the film would begin if all its atoms had the density of its middle, and each Å by which that plane is moved into the film adds 11.29/ε m²/F. A negative value only means that the film acts thinner than t. The added oxide thickness is the same quantity in Å of SiO₂. The channel's quantum capacitance is left out, and is a further term in series, which can be far larger. Here t counts from 1.84 Å above the channel's highest atom. Our DFT code's own output counts t from the input's dielectric_boundary, midway between the two sides, so it prints another value.", "with_relaxed_ions": {"method": "r²SCAN+rVV10, on 6×3 k-points with 0.026 eV of Fermi–Dirac smearing. A charged sheet over the film draws in 3×10¹² electrons per cm², and the values come from a straight line through the potential's change in the film. The ions relax in its field, at 0 K, with the film free along its normal and in shear but clamped in its plane. Constant forces cancel those that the first relaxation left.", "program": "Our DFT code (PAW, 500 eV)", "known_error": "The permittivity was a median of 4% from measurements at room temperature, on 39 crystals, but four of the five measured above 30 came out 18 to 110% too high. The inverse capacitance failed its check, and in trials on about 40 stacks a thicker film, a tighter relaxation or an electrode's finer k-mesh moved it by up to 0.8 m²/F, but for one that then fell into another structure.", "errors_from_the_lines_bend_and_any_leak_alone": {"permittivity": 0.1, "inverse_capacitance_m2_per_F": 0.03}, "static_permittivity": 27.9, "inverse_interface_capacitance_m2_per_F": 5.9, "added_oxide_thickness_A": 2.0}, "with_frozen_ions": {"method": "r²SCAN+rVV10, on 6×3 k-points with 0.026 eV of Fermi–Dirac smearing. A charged sheet over the film draws in 3×10¹² electrons per cm², and the values come from a straight line through the potential's change in the film. The ions are frozen.", "program": "Our DFT code (PAW, 500 eV)", "known_error": "The permittivity was 5% too high on average, against 36 measured crystals. This inverse capacitance wasn't compared with measurements. A k-mesh twice as fine moved it by up to 0.3 m²/F on ten electrodes. VASP repeated it within 0.5 on five of the six stacks that had a value in both codes.", "errors_from_the_lines_bend_and_any_leak_alone": {"permittivity": 0.0008, "inverse_capacitance_m2_per_F": 0.006}, "electronic_permittivity": 4.32, "inverse_interface_capacitance_m2_per_F": 7.4, "added_oxide_thickness_A": 2.5}, "bulk_crystal": {"method": "The dielectric response of the film's bulk crystal in r²SCAN+rVV10, along the film's normal, at 0 K and in a fixed cell", "program": "our DFT code", "known_error": "Against measurements, the electronic value was 5% too high on average (41 crystals). The static one was a median of 5% off (43), but up to 60% too high where a mode is soft, and over three times too high in rutile.", "warnings": ["Some of these results are doubtful; see the notes after them."], "pressure_at_this_lattice_GPa": -0.7, "static_permittivity": 28.4, "electronic_permittivity": 4.32, "notes_on_the_results": {"warnings": ["The static dielectric tensor may be off by 0.2% because a polar mode is soft. Rerun with .accuracy('high') and without any SCF tolerance, then compare the two tensors."]}}, "structure": {"about": "As relaxed above. The first 180 atoms are the film's.", "cell_in_the_plane_A": [[5.572, 0.0], [0.0, 15.997]], "symbols": "O O Ca O Zr Zr O Ca O O O O Ca O Zr Zr O Ca O O O O Ca O Zr Zr O Ca O O O O Ca O Zr Zr O Ca O O O O Ca O Zr Zr O Ca O O O O Ca O Zr Zr O Ca O O O O Ca O Zr Zr O Ca O O O O Ca O Zr Zr O Ca O O O O Ca O Zr Zr O Ca O O O O Ca O Zr Zr O Ca O O O O Ca O Zr Zr O Ca O O O O Ca O Zr Zr O Ca O O O O Ca O Zr Zr O Ca O O O O Ca O Zr Zr O Ca O O O O Ca O Zr Zr O Ca O O O O Ca O Zr Zr O Ca O O O O Ca O Zr Zr O Ca O O O O Ca O Zr Zr O Ca O O S Mo S S Mo S S Mo S S Mo S S Mo S S Mo S S Mo S S Mo S S Mo S S Mo S", "positions_A": "3.71 3.90 36.39; 3.71 0.18 36.39; 2.92 6.04 35.73; 0.56 2.04 35.90; 5.41 0.14 35.48; 5.41 3.94 35.48; 5.26 6.04 35.44; 2.74 2.04 35.42; 1.70 4.46 34.41; 1.70 7.62 34.41; 4.57 3.61 33.72; 4.57 0.47 33.72; 0.12 6.04 33.00; 2.19 2.04 32.93; 2.75 0.04 32.69; 2.75 4.04 32.69; 3.40 6.04 32.51; 5.50 2.04 32.28; 1.12 4.51 31.50; 1.12 7.57 31.50; 3.89 3.59 30.93; 3.89 0.49 30.93; 2.71 6.04 30.11; 0.61 2.04 30.01; -0.01 0.03 29.77; -0.01 4.05 29.77; 4.96 6.04 29.54; 2.87 2.04 29.49; 1.69 4.51 28.64; 1.69 7.57 28.64; 4.48 3.58 28.05; 4.48 0.50 28.05; 0.08 6.04 27.20; 2.19 2.04 27.15; 2.79 0.04 26.91; 2.79 4.04 26.91; 3.39 6.04 26.66; 5.50 2.04 26.61; 1.10 4.50 25.76; 1.10 7.58 25.76; 3.89 3.58 25.18; 3.89 0.50 25.18; 2.71 6.04 24.33; 0.60 2.04 24.27; 0.00 0.04 24.03; 0.00 4.04 24.03; 4.97 6.04 23.79; 2.86 2.04 23.73; 1.69 4.50 22.88; 1.69 7.58 22.88; 4.47 3.58 22.30; 4.47 0.50 22.30; 0.08 6.04 21.45; 2.18 2.04 21.40; 2.79 0.04 21.15; 2.79 4.04 21.15; 3.39 6.04 20.91; 5.50 2.04 20.86; 1.09 4.50 20.01; 1.09 7.58 20.01; 3.88 3.57 19.42; 3.88 0.51 19.43; 2.71 6.04 18.57; 0.61 2.04 18.52; 0.01 0.04 18.28; 0.01 4.03 18.28; 4.97 6.04 18.05; 2.86 2.03 17.96; 1.68 4.49 17.13; 1.68 7.59 17.13; 4.45 3.57 16.56; 4.45 0.51 16.56; 0.07 6.04 15.77; 2.17 2.04 15.56; 2.82 0.04 15.37; 2.82 4.03 15.38; 3.37 6.04 15.13; 5.46 2.03 15.06; 1.00 4.47 14.34; 1.01 7.61 14.33; 3.87 3.60 13.65; 3.88 0.46 13.66; 2.83 6.04 12.70; 0.35 2.03 12.63; 0.17 15.93 12.57; 0.14 4.13 12.59; 5.00 6.04 12.19; 2.68 2.03 12.30; 1.86 4.20 11.69; 1.88 7.88 11.70; 3.71 11.90 36.39; 3.71 8.18 36.39; 2.92 14.04 35.73; 0.56 10.04 35.90; 5.41 8.14 35.48; 5.41 11.94 35.48; 5.26 14.04 35.44; 2.74 10.04 35.42; 1.70 12.46 34.41; 1.70 15.61 34.41; 4.57 11.60 33.72; 4.57 8.47 33.72; 0.12 14.04 33.00; 2.19 10.04 32.93; 2.75 8.04 32.69; 2.75 12.03 32.69; 3.40 14.04 32.51; 5.50 10.04 32.28; 1.12 12.51 31.50; 1.12 15.57 31.50; 3.89 11.59 30.93; 3.89 8.49 30.93; 2.71 14.04 30.11; 0.61 10.04 30.01; -0.01 8.03 29.77; -0.01 12.04 29.77; 4.96 14.04 29.54; 2.87 10.04 29.49; 1.69 12.51 28.64; 1.69 15.57 28.64; 4.48 11.58 28.05; 4.48 8.50 28.05; 0.08 14.04 27.20; 2.19 10.04 27.15; 2.79 8.04 26.91; 2.79 12.04 26.91; 3.39 14.04 26.66; 5.50 10.04 26.61; 1.10 12.50 25.76; 1.10 15.58 25.76; 3.89 11.58 25.18; 3.89 8.50 25.18; 2.71 14.04 24.33; 0.60 10.04 24.27; 0.00 8.04 24.03; 0.00 12.04 24.03; 4.97 14.04 23.79; 2.86 10.04 23.73; 1.69 12.50 22.88; 1.69 15.58 22.88; 4.47 11.58 22.30; 4.47 8.50 22.30; 0.08 14.04 21.45; 2.18 10.04 21.40; 2.79 8.04 21.15; 2.79 12.03 21.15; 3.39 14.04 20.91; 5.50 10.04 20.86; 1.09 12.50 20.01; 1.09 15.58 20.01; 3.88 11.57 19.43; 3.88 8.51 19.42; 2.71 14.03 18.57; 0.61 10.04 18.52; 0.01 8.04 18.29; 0.01 12.03 18.28; 4.97 14.03 18.04; 2.86 10.04 17.95; 1.68 12.49 17.12; 1.68 15.58 17.13; 4.45 11.56 16.56; 4.45 8.51 16.56; 0.07 14.03 15.77; 2.17 10.04 15.56; 2.82 8.04 15.37; 2.82 12.03 15.37; 3.38 14.04 15.14; 5.45 10.04 15.05; 1.02 12.46 14.33; 1.01 15.61 14.34; 3.90 11.61 13.66; 3.88 8.47 13.66; 2.87 14.03 12.69; 0.34 10.04 12.61; 0.15 7.94 12.58; 0.18 12.13 12.56; 5.04 14.03 12.17; 2.69 10.04 12.31; 1.92 12.19 11.70; 1.90 15.86 11.70; 0.20 15.43 6.14; 1.14 1.06 7.65; 0.19 15.50 9.22; 0.23 2.63 6.04; 1.17 4.26 7.56; 0.21 2.71 9.14; 2.99 1.03 6.09; 3.94 2.67 7.57; 3.01 1.12 9.18; 0.25 5.86 6.00; 1.16 7.45 7.58; 0.23 5.84 9.09; 3.02 4.24 6.00; 3.96 5.85 7.53; 3.03 4.28 9.09; 0.22 9.09 6.08; 1.13 10.65 7.68; 0.20 8.99 9.17; 3.02 7.48 6.02; 3.93 9.04 7.61; 3.03 7.40 9.11; 0.20 12.27 6.16; 1.13 13.86 7.72; 0.18 12.23 9.24; 2.98 10.68 6.12; 3.91 12.25 7.69; 3.00 10.60 9.21; 2.97 13.85 6.15; 3.91 15.46 7.67; 2.99 13.87 9.24"}, "run_times": ["structure search with the learned potential PET-MAD and D3 (240 atoms): 436 s on 16 vCPUs (AMD EPYC).", "r²SCAN+rVV10 relaxation of the stack in our DFT code (210 atoms): 1,928 s on 32 vCPUs (AMD EPYC).", "r²SCAN+rVV10 gating of the stack with frozen ions in our DFT code (210 atoms): 1,231 s on 60 vCPUs (Intel Xeon).", "r²SCAN+rVV10 gating of the stack with relaxed ions in our DFT code (210 atoms): 4,685 s on 60 vCPUs (Intel Xeon).", "r²SCAN+rVV10 dielectric response of the bulk crystal in our DFT code (20 atoms): 109 s on 16 vCPUs (AMD EPYC)."]}